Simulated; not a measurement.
{"formula": "Mg2Pd8Sb", "space_group": "C2/m", "property": "relaxed structure and formation energy", "method": {"name": "r²SCAN", "program": "dft", "known_error": "On alloys and other crystals with few anions or none in our tests, it missed measured formation enthalpies by 0.05 eV per atom and volumes by 1.5% on average. Its competing phases and elements may have used any of our builds. Put on one zero, their energies agreed within 0.13 meV per atom in nine of ten, but about one magnetic run in fifty ended in another state."}, "notes": ["A learned potential took the relaxation's first steps, and DFT finished it. No distortion of lower symmetry was looked for, except any that an order of spins or orbitals brings, so the crystal may be unstable against one.", "The values with spin–orbit coupling rest on a further run, with no atom moved. All the others leave it out.", "The hull is built from a list of measured and predicted phases of these elements, in the same method. Most of those were relaxed by a learned potential and then loosely by DFT, which in a few left the potential's cell as it was.", "In our tests the cohesive energies of 22 transition metals missed by 0.4 eV per atom on average, and a compound carries its elements' errors in proportion.", "The states at the Fermi level are averaged over about 0.1 eV.", "A label such as Pd1 counts that element's sites, in the structure's order.", "The formation energy is relative to hcp Mg, fcc Pd (ferromagnetic in r²SCAN, unlike the real metal; the moments lower that metal by about 10 meV per Pd atom) and rhombohedral Sb.", "Our list of phases has no other structure of this formula, so none was compared."], "structure": {"cell": {"a": 14.161, "b": 4.13, "c": 6.075, "beta": 104.04}, "sites": [["Mg", "4i", 0.281, 0, 0.3459], ["Pd", "4i", 0.0942, 0, 0.4554], ["Pd", "4i", 0.1764, 0, 0.9158], ["Pd", "4i", 0.3492, 0, 0.7963], ["Pd", "4i", 0.4603, 0, 0.2656], ["Sb", "2a", 0, 0, 0]], "relaxed_in": "r²SCAN", "before_relaxation": {"source": "a calculated one from the Alexandria database", "space_group": "C2/m", "cell": {"a": 14.285, "b": 4.164, "c": 6.128, "beta": 103.94}, "sites": [["Mg", "4i", 0.2809, 0, 0.3455], ["Pd", "4i", 0.0941, 0, 0.4557], ["Pd", "4i", 0.1767, 0, 0.916], ["Pd", "4i", 0.3495, 0, 0.7964], ["Pd", "4i", 0.4602, 0, 0.2655], ["Sb", "2a", 0, 0, 0]]}}, "values": {"formation_energy_eV_per_atom": -0.469, "energy_above_hull_meV_per_atom": 25, "cohesive_energy_eV_per_atom": 3.99, "band_gap_eV": 0.0, "states_at_fermi_level_per_eV_per_atom": 0.36, "unenhanced_sommerfeld_coefficient_mJ_per_K2_per_mol_of_atoms": 0.85, "density_g_per_cm3": 9.85, "volume_Å3_per_atom": 15.67, "magnetic_order": "none", "formation_energy_with_spin_orbit_eV_per_atom": -0.464, "band_gap_with_spin_orbit_eV": 0.0, "states_at_fermi_level_with_spin_orbit_per_eV_per_atom": 0.37, "dimensions_of_bonding": 3, "is_polar": false, "nearest_neighbours_Å": {"Mg–Pd": 2.67, "Pd–Sb": 2.67, "Pd–Pd": 2.72}, "neighbours": {"Mg": "10 Pd at 2.67 to 2.88 Å and 2 Mg at 3.06 Å [cuboctahedron]", "Pd1": "8 Pd at 2.76 to 2.89 Å, 1 Sb at 2.76 Å and 3 Mg (2 at 2.79 and 1 at 2.88 Å) [cuboctahedron]", "Pd2": "1 Sb at 2.67 Å, 3 Mg (1 at 2.67 and 2 at 2.76 Å) and 8 Pd at 2.72 to 2.94 Å", "Pd3": "3 Mg (1 at 2.67 and 2 at 2.76 Å), 7 Pd at 2.72 to 2.90 Å and 2 Sb at 3.01 Å [cuboctahedron]", "Pd4": "1 Mg at 2.70 Å, 2 Sb at 2.76 Å and 9 Pd at 2.80 to 2.90 Å [cuboctahedron]", "Sb": "12 Pd (2 at 2.67, 6 at 2.76 and 4 at 3.01 Å) [cuboctahedron]"}, "lowest_mixture_of_other_formulas": [{"formula": "MgPd5Sb", "space_group": "P4/mmm", "share_of_atoms": 0.636, "formation_energy_eV_per_atom": -0.508, "structure_is_by_analogy": true}, {"formula": "MgPd3", "space_group": "I4/mmm", "share_of_atoms": 0.364, "formation_energy_eV_per_atom": -0.471, "structure_is_from": "the Materials Project"}], "energy_above_that_mixture_meV_per_atom": 25}, "notes_on_the_results": {"notes": ["The relaxed crystal is itself among the listed phases, one from Alexandria.", "No lower state came from starting with parallel spins."]}, "run_times": {"relaxation_and_ground_state": ["The learned potential PET-MAD, first guess at the structure, which DFT may not use (11 atoms): 13 s on 4 vCPUs (AMD EPYC).", "r²SCAN single point, 2 runs (11 atoms): 16 s (200 k-points, light settings) and 18 s (72 k-points, spin-polarised) on 4 vCPUs (AMD EPYC).", "r²SCAN single point, 3 runs (11 atoms): from 9 s (200 k-points, spin-polarised, light settings) to 13 s (576 k-points) on 16 vCPUs (AMD EPYC), summing to 32 s.", "r²SCAN relaxation, 2 runs (11 atoms): 13 s (225 k-points, 5 steps) and 24 s (576 k-points, 4 steps) on 16 vCPUs (AMD EPYC).", "r²SCAN single point with band energies (11 atoms, 280 k-points, bands at 398 k-points): 18 s on 16 vCPUs (AMD EPYC).", "r²SCAN single point with density of states (11 atoms, 135 k-points, 1,080-point k-mesh for the density of states): 11 s on 16 vCPUs (AMD EPYC).", "r²SCAN+SOC single point with density of states (11 atoms, 135 k-points, 1,080-point k-mesh for the density of states): 60 s on 16 vCPUs (AMD EPYC).", "Together these used 45 vCPU-minutes."]}}